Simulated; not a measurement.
{"material": "amorphous SiO₂/largely crystalline HfO₂ with an oxide layer of 75% Tc and 25% Na", "family": "dipole layers between amorphous silica and largely crystalline hafnia", "design": {"dopant": "Na", "codopant": "Tc", "share": 75}, "added_cations_1e14_per_cm2": {"Na": 1.81, "Tc": 5.44}, "method": "Learned potentials made this structure. NEP89 quenched the two films, and PET-MAD relaxed them, and then, with every mass set to 25 u, melted the middle of the stack at 5000 K, held it at 3200 K for 4.5 ps, cooled it to 1400 K in 9 ps and then to 100 K, and relaxed it. r²SCAN at 500 eV (PAW, Γ point, dipole correction) then relaxed it for up to 12 steps, towards 0.12 eV/Å. Atoms tagged 0 stayed where the potentials put them, and those tagged 2 moved as one body. The undoped stacks' and crystalline oxides' values were calculated beforehand in the DFT code, with the same PAW files. A threshold shift is the vacuum step of a blank, which is the same stack with a layer of HfO₂, less this stack's. In trials with Tc alone, no chain of bonds joined the silica to the hafnia in 8 of 11 cells. The shift of such a cell is that of two separate faces with the oxide between them, and not of a bonded gate stack.", "check_against_measurements": "This method missed its check: for six elements, differences between mean shifts were 0.32 V off, where 0.25 was allowed and predicting no change gives 0.44. That supports a large change's direction, and not its size. The other quantities are unchecked. No measured shift was compared for Na. No measured shift was compared for Tc.", "limits": "There is no silicon channel, gate metal or fixed charge, and the layer was put at the interface by hand. The potentials have no explicit long-range electrostatics. PET-MAD's energies favour large dipoles more than r²SCAN's do, so it probably exaggerates differences between layers. The slab's free faces can set its gap. The melt's height is fixed by an assumed volume for each oxide, which the added thickness mostly repeats.", "note": "This is one small glass. Its step scatters from glass to glass by 0.6 to 1.2 V, depending on the layer, so only the mean of many is a prediction. A state's shares are as the DFT code divides it among the atoms, and another division would give other shares.", "zero_of_the_shifts": "The blank only adds HfO₂ to HfO₂, which should shift nothing, yet its vacuum step lies 0.26 ± 0.05 V from that of the stack with no layer, for an unknown cause. So the zero of these shifts is unsure by about that much, and those from the blank were mostly more negative than the measured ones.", "r2SCAN": {"vacuum_step_hafnia_less_silica_eV": -2.304, "slab_gap_eV": 1.046, "highest_filled_state_shares": {"Si": 0.04, "O": 0.96, "Hf": 0.0, "Na": 0.0, "Tc": 0.0}, "lowest_empty_state_shares": {"Si": 0.0, "O": 0.46, "Hf": 0.04, "Na": 0.0, "Tc": 0.51}, "threshold_shift_V": 0.463, "largest_force_left_eV_per_angstrom": 0.33, "dopants": {"Na": {"effective_coordination_number": 3.96, "oxygen_bond_angstrom": 2.37, "share_of_its_oxygens_on_Si": 0.0, "share_of_its_oxygens_on_Hf": 0.44}, "Tc": {"effective_coordination_number": 4.11, "oxygen_bond_angstrom": 1.735, "share_of_its_oxygens_on_Si": 0.0, "share_of_its_oxygens_on_Hf": 0.5}}, "Si_O_Si_bridges": 48, "oxygens_on_one_Si": 0, "O_O_bonds": 0}, "structure_from_the_learned_potentials": {"cell_angstrom": [10.5, 10.5, 31.0], "elements": "Si O O O O Si Si O O O Si O Si O O Si Si O Si Si O O O O O O O Si O O Si O O O O O O O Si O Si Si O O Si O Si O O O O Si O O O O Si O O O Si O O Si O O Si O O Si Si Si O O O O Hf O O Hf Hf O O O O O Hf O O O O O Hf O O O Hf O O O O O O Hf O O Hf Hf Hf O O O O O Hf O O Hf Hf Hf O O Hf O O Hf O O O O Hf Hf O O Hf O Hf O Hf Hf O Hf Hf O O O O O Na Tc O O O O O O O O O O O O Na Tc O Tc O O O Tc O O Tc Tc", "tags": "111110100100100011010101010011010011110010011010100100100001111001011011112111211211121112121122212211112122121221111112222221212122112222122222111111111111111111111111111111", "positions_angstrom": [[8.415, 2.884, 12.324], [6.793, 7.874, 11.958], [2.008, 8.275, 10.979], [8.543, 9.662, 12.467], [8.601, 4.382, 12.894], [1.683, 9.349, 5.726], [9.222, 6.774, 9.442], [3.358, 4.165, 8.322], [4.925, 0.256, 5.484], [8.746, 8.068, 10.303], [9.61, 0.079, 5.91], [5.833, 0.377, 7.95], [3.22, 1.938, 11.257], [0.012, 7.313, 8.602], [5.95, 8.423, 5.154], [5.747, 9.278, 8.22], [8.041, 1.852, 9.776], [2.244, 3.147, 11.732], [7.364, 8.308, 5.998], [5.976, 1.389, 11.762], [2.105, 6.207, 7.569], [0.527, 4.984, 12.486], [8.967, 1.576, 5.732], [9.534, 1.728, 12.659], [4.511, 8.769, 7.275], [5.615, 8.962, 9.779], [7.072, 8.589, 7.582], [4.584, 9.181, 5.681], [8.991, 0.633, 10.304], [2.781, 0.405, 11.547], [1.116, 0.447, 8.031], [4.606, 2.179, 12.018], [8.209, 4.13, 6.422], [3.106, 8.949, 5.003], [8.818, 0.528, 16.85], [2.879, 5.86, 12.04], [6.511, 1.517, 10.223], [5.749, 10.314, 12.055], [8.014, 2.541, 6.654], [8.266, 6.064, 8.323], [8.371, 8.154, 11.898], [0.682, 6.831, 7.198], [0.907, 7.991, 6.119], [0.393, 10.09, 11.858], [5.634, 8.845, 11.404], [1.533, 2.036, 8.016], [9.49, 0.321, 11.835], [8.243, 2.182, 8.226], [1.572, 4.99, 9.983], [2.145, 10.183, 7.038], [6.48, 2.259, 6.246], [1.687, 9.861, 10.966], [10.131, 0.107, 7.468], [10.202, 5.732, 6.542], [7.03, 2.145, 12.721], [7.892, 6.78, 5.829], [8.597, 5.654, 6.773], [3.987, 2.076, 7.056], [8.492, 9.428, 5.591], [9.43, 5.637, 10.572], [1.821, 4.707, 11.58], [3.613, 6.575, 9.68], [8.459, 3.113, 10.702], [5.31, 1.259, 6.688], [0.48, 10.253, 5.032], [3.512, 1.978, 9.671], [3.064, 2.584, 8.254], [1.322, 10.313, 9.472], [4.33, 8.05, 11.876], [2.675, 5.5, 8.889], [3.205, 7.183, 11.153], [9.539, 5.517, 12.189], [2.485, 9.139, 16.606], [1.792, 9.816, 14.068], [2.017, 9.338, 24.183], [9.068, 5.474, 20.487], [7.358, 9.462, 20.507], [3.464, 9.174, 19.109], [9.016, 9.338, 24.182], [1.951, 6.821, 21.883], [2.017, 1.57, 21.871], [3.768, 9.012, 25.996], [2.108, 5.488, 20.329], [0.353, 5.448, 22.32], [9.165, 4.792, 16.296], [2.013, 1.365, 23.982], [9.126, 9.044, 17.661], [1.964, 2.94, 20.331], [3.741, 5.522, 22.31], [5.516, 4.086, 24.182], [7.359, 9.496, 18.495], [9.017, 4.09, 24.185], [9.032, 6.911, 21.849], [7.205, 0.244, 22.283], [3.766, 1.319, 25.936], [0.266, 6.571, 25.947], [3.768, 10.451, 24.465], [3.781, 2.728, 22.094], [7.267, 6.57, 25.941], [2.018, 4.09, 24.18], [3.84, 1.112, 17.981], [7.324, 2.803, 22.097], [5.524, 8.37, 20.481], [3.838, 4.126, 20.593], [0.269, 3.76, 25.995], [7.314, 7.974, 22.029], [5.516, 7.866, 25.572], [0.266, 10.453, 24.466], [5.546, 6.822, 21.866], [7.265, 3.76, 25.997], [0.264, 2.741, 22.18], [0.266, 9.014, 25.995], [9.014, 1.366, 23.985], [2.086, 10.465, 20.629], [0.25, 4.135, 20.699], [6.175, 0.171, 15.733], [0.286, 8.024, 22.115], [9.019, 1.647, 21.889], [5.577, 1.659, 21.873], [9.016, 7.866, 25.573], [9.018, 6.617, 23.988], [3.768, 6.57, 25.944], [5.516, 2.614, 25.571], [5.514, 1.365, 23.986], [0.266, 1.32, 25.938], [0.213, 9.515, 20.592], [7.265, 9.011, 25.996], [6.509, 5.27, 15.857], [5.514, 6.613, 23.988], [7.378, 4.689, 18.454], [9.017, 2.615, 25.571], [2.016, 7.867, 25.576], [3.758, 3.924, 18.477], [7.228, 5.471, 22.305], [0.267, 5.205, 24.473], [5.518, 9.336, 24.18], [3.768, 5.204, 24.471], [7.267, 1.319, 25.943], [7.298, 4.241, 20.582], [7.267, 5.202, 24.47], [2.015, 6.617, 23.991], [2.017, 2.615, 25.568], [7.268, 10.453, 24.469], [3.766, 3.761, 25.996], [9.1, 2.984, 20.225], [3.876, 0.193, 22.292], [9.037, 8.232, 20.178], [0.096, 9.867, 18.61], [4.862, 9.599, 17.276], [7.773, 5.48, 16.938], [1.393, 7.716, 19.922], [9.012, 0.272, 20.456], [2.647, 6.385, 17.658], [6.563, 2.003, 17.78], [5.505, 5.502, 20.391], [3.572, 8.104, 21.806], [1.622, 2.541, 17.174], [5.585, 3.016, 20.334], [0.233, 0.252, 22.336], [4.035, 2.857, 15.872], [10.169, 9.058, 15.81], [7.61, 2.531, 15.331], [10.294, 1.665, 18.27], [1.38, 8.801, 15.346], [9.164, 7.005, 12.741], [3.317, 2.611, 17.374], [0.5, 4.838, 18.597], [0.094, 7.318, 17.748], [8.035, 7.203, 17.153], [1.281, 6.412, 18.605], [1.607, 7.202, 14.858], [5.414, 0.263, 20.326], [4.009, 9.538, 20.625], [7.269, 1.296, 16.418]]}, "structure_after_r2SCAN": {"cell_angstrom": [10.5, 10.5, 31.0], "elements": "Si O O O O Si Si O O O Si O Si O O Si Si O Si Si O O O O O O O Si O O Si O O O O O O O Si O Si Si O O Si O Si O O O O Si O O O O Si O O O Si O O Si O O Si O O Si Si Si O O O O Hf O O Hf Hf O O O O O Hf O O O O O Hf O O O Hf O O O O O O Hf O O Hf Hf Hf O O O O O Hf O O Hf Hf Hf O O Hf O O Hf O O O O Hf Hf O O Hf O Hf O Hf Hf O Hf Hf O O O O O Na Tc O O O O O O O O O O O O Na Tc O Tc O O O Tc O O Tc Tc", "tags": "111110100100100011010101010011010011110010011010100100100001111001011011112111211211121112121122212211112122121221111112222221212122112222122222111111111111111111111111111111", "positions_angstrom": [[8.439, 2.864, 12.321], [6.805, 7.875, 11.966], [2.04, 8.295, 10.916], [8.576, 9.649, 12.471], [8.608, 4.364, 12.893], [1.683, 9.349, 5.726], [9.223, 6.77, 9.438], [3.358, 4.165, 8.322], [4.925, 0.256, 5.484], [8.753, 8.061, 10.307], [9.61, 0.079, 5.91], [5.833, 0.377, 7.95], [3.245, 1.946, 11.256], [0.012, 7.313, 8.602], [5.95, 8.423, 5.154], [5.747, 9.278, 8.22], [8.072, 1.828, 9.776], [2.277, 3.163, 11.732], [7.364, 8.308, 5.998], [6.006, 1.378, 11.779], [2.105, 6.207, 7.569], [0.526, 4.978, 12.48], [8.967, 1.576, 5.732], [9.567, 1.72, 12.646], [4.511, 8.769, 7.275], [5.623, 8.97, 9.785], [7.072, 8.589, 7.582], [4.584, 9.181, 5.681], [9.038, 0.618, 10.305], [2.797, 0.416, 11.566], [1.116, 0.447, 8.031], [4.638, 2.182, 12.011], [8.209, 4.13, 6.422], [3.106, 8.949, 5.003], [10.055, -0.189, 17.384], [2.866, 5.884, 12.043], [6.55, 1.486, 10.247], [5.759, 10.307, 12.085], [8.014, 2.541, 6.654], [8.266, 6.064, 8.323], [8.384, 8.146, 11.898], [0.682, 6.831, 7.198], [0.907, 7.991, 6.119], [0.444, 10.08, 11.92], [5.647, 8.845, 11.407], [1.533, 2.036, 8.016], [9.53, 0.303, 11.839], [8.243, 2.182, 8.226], [1.569, 5.001, 9.985], [2.145, 10.183, 7.038], [6.48, 2.259, 6.246], [1.704, 9.874, 10.967], [10.131, 0.107, 7.468], [10.202, 5.732, 6.542], [7.058, 2.131, 12.754], [7.892, 6.78, 5.829], [8.597, 5.654, 6.773], [3.987, 2.076, 7.056], [8.492, 9.428, 5.591], [9.426, 5.624, 10.564], [1.828, 4.716, 11.579], [3.629, 6.557, 9.683], [8.476, 3.093, 10.704], [5.31, 1.259, 6.688], [0.48, 10.253, 5.032], [3.522, 1.975, 9.67], [3.064, 2.584, 8.254], [1.306, 10.351, 9.49], [4.347, 8.042, 11.872], [2.675, 5.5, 8.889], [3.214, 7.193, 11.14], [9.536, 5.502, 12.175], [3.373, 8.243, 16.337], [2.027, 8.337, 13.911], [3.47, 8.798, 24.87], [10.496, 4.896, 21.191], [8.872, 8.85, 21.217], [5.004, 8.543, 19.654], [10.468, 8.798, 24.869], [3.391, 6.26, 22.556], [3.471, 1.024, 22.572], [5.22, 8.472, 26.683], [3.552, 4.911, 21.006], [1.8, 4.9, 22.998], [10.377, 4.018, 16.941], [3.465, 0.825, 24.669], [10.45, 8.395, 18.275], [3.401, 2.342, 21.034], [5.198, 5.025, 22.99], [6.969, 3.546, 24.869], [8.798, 8.878, 19.258], [10.47, 3.55, 24.872], [10.508, 6.33, 22.554], [8.587, -0.312, 22.91], [5.218, 0.779, 26.623], [1.718, 6.031, 26.633], [5.22, 9.911, 25.152], [5.215, 2.219, 22.8], [8.719, 6.03, 26.628], [3.47, 3.55, 24.867], [5.076, 0.527, 18.349], [8.776, 2.236, 22.81], [6.956, 7.956, 21.307], [5.282, 3.583, 21.266], [1.722, 3.22, 26.682], [8.789, 7.388, 22.727], [6.968, 7.325, 26.259], [1.718, 9.913, 25.153], [6.996, 6.279, 22.56], [8.718, 3.22, 26.684], [1.713, 2.2, 22.892], [1.718, 8.473, 26.682], [10.466, 0.826, 24.672], [3.621, 9.872, 21.228], [1.7, 3.567, 21.378], [7.345, -0.81, 16.537], [1.753, 7.482, 22.785], [10.482, 1.097, 22.572], [7.003, 1.118, 22.581], [10.468, 7.326, 26.259], [10.47, 6.077, 24.675], [5.22, 6.03, 26.631], [6.968, 2.074, 26.258], [6.966, 0.825, 24.672], [1.718, 0.78, 26.625], [1.643, 8.938, 21.204], [8.717, 8.471, 26.683], [7.74, 4.693, 16.702], [6.966, 6.073, 24.675], [8.763, 3.938, 19.199], [10.469, 2.074, 26.258], [3.468, 7.327, 26.262], [5.156, 3.288, 19.186], [8.654, 4.919, 23.007], [1.719, 4.665, 25.16], [6.97, 8.796, 24.867], [5.22, 4.663, 25.157], [8.72, 0.779, 26.629], [8.743, 3.671, 21.304], [8.719, 4.662, 25.157], [3.468, 6.077, 24.678], [3.469, 2.075, 26.255], [8.72, 9.913, 25.155], [5.219, 3.221, 26.682], [10.551, 2.402, 20.927], [5.315, -0.324, 22.991], [10.522, 7.643, 20.9], [1.433, 9.272, 19.219], [5.295, 8.964, 17.268], [9.084, 4.779, 17.696], [2.835, 7.157, 20.56], [10.475, -0.306, 21.16], [4.091, 5.796, 18.319], [7.847, 1.429, 18.129], [6.952, 4.982, 21.078], [4.928, 7.629, 22.384], [2.849, 2.084, 17.959], [7.025, 2.456, 21.05], [1.751, -0.303, 22.965], [5.116, 2.538, 16.475], [10.999, 8.121, 16.27], [8.657, 1.412, 15.535], [11.409, 1.106, 18.807], [2.016, 7.662, 15.452], [9.17, 6.989, 12.739], [4.554, 2.112, 17.994], [1.898, 4.313, 19.29], [1.58, 6.787, 18.325], [9.457, 6.459, 18.027], [2.704, 5.87, 19.241], [2.115, 5.991, 15.328], [6.608, -0.183, 20.878], [5.386, 9.05, 21.208], [8.448, 0.446, 16.89]]}, "run_times": ["melt and quench of 2 cells with the learned potential PET-MAD, 64 runs (174 atoms): 2,402 to 5,936 s each on 4 vCPUs (AMD EPYC, Intel Xeon).", "r²SCAN relaxation, 128 runs (174 atoms): 200 to 1,229 s each on 16 vCPUs (AMD EPYC, Intel Xeon).", "HSE06 single point, 3 runs (174 atoms): 1,116 to 1,695 s each on 16 vCPUs (Intel Xeon)."]}